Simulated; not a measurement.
{"formula": "Y3Ni4Ga4", "space_group": "I-43m", "property": "orbital make-up of the electronic states", "method": {"name": "r²SCAN, with Löwdin's projections of the states", "program": "our DFT code", "known_error": "In our tests on 61 crystals, our DFT code and VASP agreed within 0.05 eV on a centre and 1 point on a share nine times in ten, but another choice of orbitals often changes a share by 10 to 60% of itself, and typically moves a centre by 0.1 eV, or by 0.3 for an early metal's d and 0.7 for a metal's p."}, "notes": ["Our DFT code projects the states on free atoms' orbitals, made orthogonal by Löwdin's method, and our own script averages over energy, so counts and shares are approximate.", "A shell's centre is the mean energy of the middle 80% of its filled states, over all its element's atoms, and its marks are the means around their 10% and 90% points. Its count includes its share of the bonds, so a formally empty shell has one too.", "Energies are from the Fermi level, and states are counted down to −12 eV, or −17 for Y 4d, Ga 4s and Ga 4p. A shell may have gaps between its marks, so its centre is a mean and needn't be a level. Weight in a distant band can pull a mark far out, and the centre too.", "Densities of states are of both spins, and are converged to about 5%, except beside narrow peaks and in dips. Those at the Fermi level are averaged over about 0.1 eV, so beside a steep edge they take in its tail.", "The rest of the states lies in shells that aren't named, such as most elements' outer s, or in no orbital, as between the atoms. Most metals' empty p shells aren't projected on, so their neighbours' counts and shares take in part of that weight.", "The d shell of Y is wide enough to take in part of the neighbours' states, so its weight in the filled states and at the Fermi level can be too high."], "caution": "The crystal's structure or ground state is in some doubt; see the notes after the results.", "values": {"filled_shells": {"Y 4d": {"electrons_per_atom": 2.1, "centre_eV": -2.38, "lower_mark_eV": -6.6, "upper_mark_eV": -0.3}, "Ni 3d": {"electrons_per_atom": 8.8, "centre_eV": -2.12, "lower_mark_eV": -3.5, "upper_mark_eV": -1.0}, "Ga 4s": {"electrons_per_atom": 1.2, "centre_eV": -6.78, "lower_mark_eV": -8.4, "upper_mark_eV": -3.0}, "Ga 4p": {"electrons_per_atom": 2.5, "centre_eV": -2.65, "lower_mark_eV": -5.3, "upper_mark_eV": -0.5}}, "states_at_the_fermi_level_per_eV_per_atom": 0.52, "mean_states_per_eV_per_atom_in_ranges_from_the_fermi_level": {"−1.5 to 0 eV": 0.8, "−0.3 to 0 eV": 0.71, "0 to 0.3 eV": 0.36, "0 to 1.5 eV": 0.48}, "shares_at_the_fermi_level_percent": {"Ni 3d": 35, "Y 4d": 32, "Ga 4p": 26, "Ga 4s": 1, "the rest": 5}, "states_at_the_fermi_level_per_eV_per_atom_of_its_element": {"Y 4d": 0.62, "Ni 3d": 0.51, "Ga 4s": 0.021, "Ga 4p": 0.37}}, "structure": {"cell": {"a": 7.269}, "sites": [["Y", "6b", 0, 0.5, 0.5], ["Ni", "8c", 0.1225, 0.1225, 0.1225], ["Ga", "8c", 0.3032, 0.3032, 0.3032]], "relaxed_in": "r²SCAN", "starting_structure": "a calculated one from the Alexandria database"}, "ground_state": {"method": "r²SCAN", "program": "our DFT code", "energy_above_hull_meV_per_atom": 51, "magnetic_order": "ferromagnetic"}, "notes_on_the_results": {"notes": ["Within 1.5 eV of the Fermi level the density of states, per eV and atom and averaged over about 0.1 eV, is highest (1.40) at the lower end of that range. Within 1.5 eV of the Fermi level it is lowest (0.22) at +0.95 eV.", "The remaining notes are on the crystal's structure and ground state.", "Another structure of this formula, one from Alexandria in space group Immm, lies 7 meV per atom below the crystal.", "DFT often gives a metal weak moments that the real one lacks, so this one's may not be real."]}, "run_times": {"this_property": ["Our DFT code, r²SCAN single point with density of states (11 atoms, 7×7×7 k-mesh, 13×13×13 k-mesh for the density of states, spin-polarised): 74 s on 16 vCPUs (Intel Xeon)."]}}